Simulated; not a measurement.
{"formula": "NaCd2Cl5", "space_group": "Cmcm", "property": "effective masses", "method": {"name": "r²SCAN+rVV10 without spin–orbit coupling or phonons, as the bare bands' conductivity masses, averaged over each edge's carriers at 300 K", "program": "The DFT code and BoltzTraP2 26.3.1", "known_error": "In our tests against HSE06 with spin–orbit coupling, r²SCAN's mean masses were 8% off for the electrons of 12 semiconductors and 13% off for the holes of nine, which were mostly too light."}, "notes": ["A carrier's mass is the harmonic mean over directions.", "The distance to the next band is the least at one k-point, among the states within 0.1 eV of the edge.", "Values are capped at 50 mₑ. A heavier mass is only rough, and the interpolation's noise can make it far too light.", "Coordinates of k are in the reciprocal axes of the conventional cell.", "The remaining notes are on the crystal's structure and ground state.", "The gap of a halide in r²SCAN+rVV10 is typically 25 to 35% too narrow, by our tests."], "structure": {"cell": {"a": 5.269, "b": 12.614, "c": 12.892}, "sites": [["Na", "4c", 0, 0.2205, 0.25], ["Cd", "8f", 0, 0.1393, 0.5585], ["Cl", "4c", 0, 0.7799, 0.25], ["Cl", "8f", 0, 0.0519, 0.1213], ["Cl", "8f", 0, 0.3242, 0.0512]], "relaxed_in": "r²SCAN+rVV10", "starting_structure": "a calculated one from the Alexandria database"}, "values": {"electron_mass_mₑ": 0.46, "electron_masses_by_direction_mₑ": {"along a": 0.38, "along c": 0.43, "along b": 0.63}, "electron_density_of_states_mass_mₑ": 0.46, "effective_density_of_conduction_states_at_300_K_per_cm3": 7.7e+18, "conduction_bottom_at": "Γ", "distance_to_the_next_conduction_band_eV": 0.6, "hole_mass_mₑ": 1.4, "hole_masses_by_direction_mₑ": {"along c": 0.49, "along a": 9.0, "along b": "over 50"}, "hole_density_of_states_mass_mₑ": 4.7, "effective_density_of_valence_states_at_300_K_per_cm3": 2.6e+20, "valence_top_at": "near k = (0.56, 0, 0)", "distance_to_the_next_valence_band_eV": 0.24}, "ground_state": {"method": "r²SCAN+rVV10", "program": "dft", "energy_above_hull_meV_per_atom": 60, "magnetic_order": "none"}, "notes_on_the_results": {"notes": ["Holes, whose edge lies at a point near k = (0.56, 0, 0): 0.49 mₑ along c, 8.97 along a and 53 along b, with a harmonic mean of 1.37. Their density-of-states mass, with all bands and valleys, is 4.75 mₑ. At the edge's own wavevector, the next band lies 0.32 eV lower. Among the states within 0.1 eV of the edge, that vertical distance falls to about 0.24 eV."]}, "run_times": {"this_property": ["r²SCAN+rVV10 single point with band energies, 5 runs (16 atoms, 24 k-points): from 11 s (bands at 34 k-points) to 47 s (bands at 210 k-points) on 16 vCPUs, summing to 2.3 min.", "r²SCAN+rVV10 single point with band energies (16 atoms, 24 k-points, bands at 4 k-points): 14 s on 4 vCPUs (Intel Xeon).", "BoltzTraP2, band interpolation and Boltzmann transport (16 atoms, 6 bands, 458 irreducible k-points): 13 s on 4 vCPUs (AMD EPYC).", "Together these used 38 vCPU-minutes."]}}